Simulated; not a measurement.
{"formula": "Ca3Mg4Ag4", "space_group": "Immm", "property": "Bader charges", "method": {"name": "r²SCAN, with Bader's analysis of the density", "program": "our DFT code", "known_error": "In our tests on over 100 crystals, our DFT code's and VASP's mean charges of an element differed by 0.01 e in the median, and by about 0.3 e at most, in perchlorates, where our DFT code's match a calculation with all the electrons."}, "notes": ["Sites are numbered by element in the order of the structure's list, and are given only where an element's atoms differ by 0.05 e or more.", "A Bader charge is not an oxidation state: in a salt it's usually smaller, and in an alloy it also counts how the atoms share the space.", "Our own script averages the atoms' charges, and gives any maximum of the density on a bond between two like atoms of a non-metal or metalloid to those atoms.", "Electrons between the atoms, as in an electride, count as an atom's unless the density has a maximum there."], "structure": {"cell": {"a": 4.391, "b": 8.032, "c": 15.079}, "sites": [["Ca", "2a", 0, 0, 0], ["Ca", "4j", 0.5, 0, 0.3791], ["Mg", "8l", 0, 0.3057, 0.3256], ["Ag", "4h", 0, 0.1802, 0.5], ["Ag", "4i", 0, 0, 0.223]], "relaxed_in": "r²SCAN", "starting_structure": "a calculated one from the Alexandria database"}, "values": {"mean_charges_e": {"Ca": 1.36, "Mg": 1.26, "Ag": -2.28}, "charges_of_unlike_sites_e": {"Ca1": 1.41, "Ca2": 1.34, "Ag1": -1.78, "Ag2": -2.78}, "mean_basin_volumes_Å3": {"Ca": 16.0, "Mg": 10.2, "Ag": 44.3}}, "ground_state": {"method": "r²SCAN", "program": "our DFT code", "energy_above_hull_meV_per_atom": 29, "magnetic_order": "none"}, "run_times": {"this_property": ["Our DFT code, r²SCAN single point with Bader charges (11 atoms, 384 k-points): 16 s on 16 vCPUs (AMD EPYC)."]}}